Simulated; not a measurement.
{"formula": "RbPuTiCl6", "space_group": "C2/c", "property": "band gap", "method": {"name": "HSE06, without phonons or spin–orbit coupling", "program": "dft", "known_error": "We have no test on such magnets, and in our tests on four magnetic dioxides of actinides HSE06 missed the measured gap by 0.3 eV on average."}, "notes": ["HSE06 can hold up moments and open a false gap in a compound that is really a metal, as many with one d electron or a mixed valence are.", "Spin–orbit coupling, which is left out, splits a partly filled f shell, and may change this gap markedly.", "The remaining notes are on the crystal's structure and ground state.", "A partly filled 5f shell has several states in r²SCAN, and a calculation can end in one that is up to 0.1 eV per atom above the lowest, with another gap and another ranking of the magnetic orders.", "r²SCAN puts the filled 5f levels of plutonium too high and the empty ones too low, so the real gap may be much wider than r²SCAN's, as it was by 1.5 to 2 eV in our tests of three dioxides.", "r²SCAN+U+rVV10 can choose the wrong magnetic order, or give one to a crystal that really has none.", "With a U, an order of the d orbitals can distort a crystal far more than it really does."], "caution": "The crystal's structure or ground state is in some doubt; see the notes after the results.", "values": {"band_gap_eV": 1.66, "gap_type": "direct", "valence_top_at": "Γ", "conduction_bottom_at": "Γ", "least_direct_gap_eV": 1.66, "band_gap_with_spin_orbit_eV": null, "sizes_of_the_largest_moments_within_atomic_spheres_μB": {"Pu": 4.75, "Ti": 1.52}}, "structure": {"cell": {"a": 6.945, "b": 11.596, "c": 14.185, "beta": 90.42}, "sites": [["Rb", "4a", 0, 0, 0], ["Pu", "4e", 0, 0.3349, 0.25], ["Ti", "4e", 0, 0.6646, 0.25], ["Cl", "8f", 0.1304, 0.4893, 0.8607], ["Cl", "8f", 0.1699, 0.1836, 0.8517], ["Cl", "8f", 0.2055, 0.178, 0.3561]], "relaxed_in": "r²SCAN+U+rVV10 (U = 1.4 eV on Ti)", "starting_structure": "a calculated one from the Alexandria database"}, "ground_state": {"method": "r²SCAN+U+rVV10", "program": "dft", "energy_above_hull_meV_per_atom": 52, "band_gap_eV": 0.75, "band_gap_with_spin_orbit_eV": 0.82, "magnetic_order": "ferromagnetic", "kind_of_order_is_decided_in_this_method": false}, "notes_on_the_results": {"notes": ["Both edges belong to the majority spin.", "HSE06 with spin–orbit coupling isn't set up here for magnets. The change that the coupling makes in r²SCAN+U+rVV10 would leave a gap of 1.73 eV, but what it does to this partly filled shell there needn't hold in HSE06.", "The remaining notes are on the crystal's structure and ground state.", "The crystal's relaxation began in space group P-31c with 18 atoms in the primitive cell, and didn't keep that symmetry.", "The ground state's moments on plutonium are the spins alone, without the orbital moments that spin–orbit coupling brings. The real moments on plutonium, and their order, may be quite different, or they may vanish.", "The magnetic order is undecided, since the lowest states are too close to rank with confidence."]}, "run_times": {"this_property": ["HSE06 single point with band energies, 2 runs (18 atoms, 18 k-points, bands at 4 k-points, spin-polarised): 8.3 to 12 min each on 32 vCPUs (Intel Xeon).", "PBEsol+U single point, 2 runs (18 atoms, 9 k-points, spin-polarised): 44 to 75 s each on 4 vCPUs (Intel Xeon).", "PBEsol+U search for the lowest filling of the orbitals (18 atoms, 9 k-points, spin-polarised, light settings): 9.9 min on 4 vCPUs (Intel Xeon).", "Together these used 12 vCPU-hours."]}}